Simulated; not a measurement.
{"formula": "Cs3PdCl7", "space_group": "P4/mbm", "property": "relaxed structure and formation energy", "method": {"name": "r²SCAN+rVV10", "program": "dft"}, "notes": ["A learned potential took the relaxation's first steps, and DFT finished it. No distortion of lower symmetry was looked for, except any that an order of spins or orbitals brings, so the crystal may be unstable against one.", "The hull is built from a list of measured and predicted phases of these elements, in the same method. Most of those were relaxed by a learned potential and then loosely by DFT, which in a few left the potential's cell as it was.", "In our tests the cohesive energies of 22 transition metals missed by 0.4 eV per atom on average, and a compound carries its elements' errors in proportion.", "A label such as Cs1 counts that element's sites, in the structure's order.", "The formation energy is relative to bcc Cs, fcc Pd (ferromagnetic in r²SCAN+rVV10, unlike the real metal; the moments lower that metal by about 10 meV per Pd atom) and Cl₂ molecules.", "Our list of phases has no other structure of this formula, so none was compared.", "In our tests on compounds of Rh, Ir, Pd, Pt or Au with oxygen or a halogen, the gap in r²SCAN+rVV10 was typically 30 to 50% narrower than HSE06's, which may itself be too wide."], "structure": {"cell": {"a": 9.785, "c": 7.14}, "sites": [["Cs", "2a", 0, 0, 0], ["Cs", "4h", 0.1788, 0.6788, 0.5], ["Pd", "2d", 0, 0.5, 0], ["Cl", "2b", 0, 0, 0.5], ["Cl", "4g", 0.1682, 0.6682, 0], ["Cl", "8k", 0.3815, 0.8815, 0.2304]], "relaxed_in": "r²SCAN+rVV10", "before_relaxation": {"source": "a calculated one from the Alexandria database", "space_group": "P4/mbm", "cell": {"a": 10.112, "c": 7.342}, "sites": [["Cs", "2a", 0, 0, 0], ["Cs", "4h", 0.1792, 0.6792, 0.5], ["Pd", "2d", 0, 0.5, 0], ["Cl", "2b", 0, 0, 0.5], ["Cl", "4g", 0.1648, 0.6648, 0], ["Cl", "8k", 0.3844, 0.8844, 0.2272]]}}, "values": {"formation_energy_eV_per_atom": -1.646, "energy_above_hull_meV_per_atom": 34, "cohesive_energy_eV_per_atom": 3.1, "band_gap_eV": 1.28, "gap_is_direct": false, "least_direct_gap_eV": 1.31, "density_g_per_cm3": 3.66, "volume_Å3_per_atom": 31.07, "magnetic_order": "none", "dimensions_of_bonding": 3, "is_polar": false, "nearest_neighbours_Å": {"Pd–Cl": 2.32, "Cs–Cl": 3.4}, "neighbours": {"Cs1": "6 Cl (2 at 3.57 and 4 at 3.64 Å) [CsCl₆ octahedron; 8 more Cl at 4.24 Å]", "Cs2": "10 Cl at 3.40 to 3.60 Å", "Pd": "6 Cl (4 at 2.32 and 2 at 2.33 Å) [PdCl₆ octahedron]", "Cl1": "6 Cs (2 at 3.57 and 4 at 3.60 Å)", "Cl2": "1 Pd at 2.33 Å and 4 Cs (2 at 3.57 and 2 at 3.64 Å)", "Cl3": "1 Pd at 2.32 Å and 3 Cs (1 at 3.40 and 2 at 3.54 Å)"}, "lowest_mixture_of_other_formulas": [{"formula": "Cs2PdCl6", "space_group": "Fm-3m", "share_of_atoms": 0.818, "formation_energy_eV_per_atom": -1.532, "structure_is_from": "the Materials Project"}, {"formula": "CsCl", "space_group": "Pm-3m", "share_of_atoms": 0.182, "formation_energy_eV_per_atom": -2.341, "structure_is_from": "the Materials Project"}], "energy_above_that_mixture_meV_per_atom": 34}, "notes_on_the_results": {"notes": ["The relaxed crystal is itself among the listed phases, one from Alexandria.", "No moments survive from a start with parallel spins.", "The band gap is indirect, from Γ to A. The least direct gap lies at A."], "on_the_method": {"known_error": "On compounds with a large volume per atom in our tests, it missed measured formation enthalpies by 0.06 eV per atom and volumes by 1.7% on average. Its competing phases and elements may have used any of our builds. Put on one zero, their energies agreed within 0.13 meV per atom in nine of ten, but about one magnetic run in fifty ended in another state."}}, "run_times": {"relaxation_and_ground_state": ["The learned potential PET-MAD, first guess at the structure, which DFT may not use (22 atoms): 11 s on 4 vCPUs (AMD EPYC).", "r²SCAN+rVV10 single point, 2 runs (22 atoms): 37 s (54 k-points) and 61 s (16 k-points, spin-polarised) on 4 vCPUs (Intel Xeon).", "r²SCAN+rVV10 relaxation (22 atoms, 16 k-points, 5 steps): 11 s on 16 vCPUs (Intel Xeon).", "r²SCAN+rVV10 single point with band energies, 2 runs (22 atoms, 16 k-points): 18 s (bands at 17 k-points) and 21 s (bands at 31 k-points) on 16 vCPUs (Intel Xeon).", "Together these used 21 vCPU-minutes."]}}